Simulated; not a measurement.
{"formula": "K2IrS2", "space_group": "Immm", "property": "magnetic ground state among collinear orders", "method": {"name": "r²SCAN", "program": "dft", "known_error": "On metals with no moment on V to Ni or in an f shell in our tests, it told rightly whether a magnet has a net moment or is an antiferromagnet in 4 of 7, gave moments to 7 of 18 that have no magnetic order, and made weak magnets' moments several times too large. Its competing phases and elements may have used any of our builds. Put on one zero, their energies agreed within 0.13 meV per atom in nine of ten, but about one magnetic run in fifty ended in another state."}, "notes": ["The moments are spins alone, and a site's is that within a sphere whose radius is about 0.4 of its atom's shortest bond.", "The values with spin–orbit coupling rest on a further run, with no atom moved and the spins started along c. All the others leave it out."], "caution": "Some of these results are doubtful; see the notes after them.", "values": {"magnetic_order": "antiferromagnetic", "kind_of_order_is_decided_in_this_method": false, "net_moment_μB_per_formula_unit": 0.0, "site_moments_μB": {"Ir": [0.17, -0.17]}, "with_spin_orbit": {"sizes_of_spin_moments_μB": {"Ir": 0.15}}, "without_it_on_the_same_k_points": {"sizes_of_spin_moments_μB": {"Ir": 0.17}}, "list_of_orders": [{"order": "parallel spins (0.3 μB on Ir)", "energy_meV_per_magnetic_atom": 0}, {"order": "the ground state's order (spins opposed in all of the Ir–Ir pairs at 6.15 Å)", "energy_meV_per_magnetic_atom": 0.9}, {"order": "spins opposed in half of the Ir–Ir pairs at 6.15 Å", "energy_meV_per_magnetic_atom": 2.2}, {"order": "no moments", "energy_meV_per_magnetic_atom": 4.0}]}, "structure": {"cell": {"a": 3.622, "b": 7.079, "c": 9.386}, "sites": [["K", "4i", 0, 0, 0.3114], ["Ir", "2b", 0, 0.5, 0.5], ["S", "4g", 0, 0.2087, 0]], "relaxed_in": "r²SCAN", "starting_structure": "a calculated one from the Alexandria database"}, "ground_state": {"method": "r²SCAN", "program": "dft", "energy_above_hull_meV_per_atom": 64}, "notes_on_the_results": {"notes": ["By their coarse meshes of k-points, the list's energies can be several meV off.", "The magnetic order is undecided, since the lowest states are too close to rank with confidence. The values are for one of them. Spins are parallel out to 3.62 Å, and opposed in all of the Ir–Ir pairs at 6.15 Å and in none at 7.08 Å. The spins form alternating (001) layers, 4.7 Å apart. DFT often gives a metal weak moments that the real one lacks, so this one's may not be real.", "This is the lowest state found from six collinear starts. The list's distances and energies, per Ir, are from rougher runs with fewer k-points, on the structure relaxed from parallel spins. With the two compared states relaxed and with the full k-points, this state lies 0.8 meV per Ir below parallel spins."]}}